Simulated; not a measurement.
{"formula": "C23H24Cl2CoN5O2P", "space_group": "P1", "property": "orbital make-up of the electronic states", "method": {"name": "r²SCAN+rVV10, with Löwdin's projections of the states", "program": "our DFT code", "known_error": "In our tests on 61 crystals, our DFT code and VASP agreed within 0.05 eV on a centre and 1 point on a share nine times in ten, but another choice of orbitals often changes a share by 10 to 60% of itself, and typically moves a centre by 0.1 eV, or by 0.3 for an early metal's d and 0.7 for a metal's p."}, "notes": ["Our DFT code projects the states on free atoms' orbitals, made orthogonal by Löwdin's method, and our own script averages over energy, so counts and shares are approximate.", "A shell's centre is the mean energy of the middle 80% of its filled states, over all its element's atoms, and its marks are the means around their 10% and 90% points. Its count includes its share of the bonds, so a formally empty shell has one too.", "Energies are from the valence-band top, and states are counted down to −12 eV. A shell may have gaps between its marks, so its centre is a mean and needn't be a level. Weight in a distant band can pull a mark far out, and the centre too.", "The shares of the highest filled and the lowest empty state are means over any states that are degenerate with them. Those within 0.3 eV can differ, since a flatter band nearby can outweigh that state.", "The rest of the states lies in shells that aren't named, such as most elements' outer s, or in no orbital, as between the atoms. Most metals' empty p shells aren't projected on, so their neighbours' counts and shares take in part of that weight.", "The remaining notes are on the crystal's structure and ground state.", "Without a U, the gap in r²SCAN+rVV10 of a compound with moments on an open d shell can be several times too narrow.", "r²SCAN+rVV10 can choose the wrong magnetic order, or give one to a crystal that really has none."], "caution": "Some of these results are doubtful; see the notes after them.", "values": {"filled_shells": {"N 2p": {"electrons_per_atom": 3.3, "centre_eV": -5.79, "lower_mark_eV": -10.1, "upper_mark_eV": -1.8}, "H 1s": {"electrons_per_atom": 0.7, "centre_eV": -6.66, "lower_mark_eV": -10.3, "upper_mark_eV": -4.0}, "Co 3d": {"electrons_per_atom": 7.3, "centre_eV": -1.99, "lower_mark_eV": -4.6, "upper_mark_eV": -0.1}, "C 2p": {"electrons_per_atom": 2.8, "centre_eV": -5.74, "lower_mark_eV": -10.0, "upper_mark_eV": -2.2}, "P 3p": {"electrons_per_atom": 1.6, "centre_eV": -7.1, "lower_mark_eV": -10.4, "upper_mark_eV": -3.9}, "O 2p": {"electrons_per_atom": 4.8, "centre_eV": -4.33, "lower_mark_eV": -7.7, "upper_mark_eV": -1.8}, "Cl 3p": {"electrons_per_atom": 5.7, "centre_eV": -2.19, "lower_mark_eV": -3.6, "upper_mark_eV": -1.1}}, "shares_within_0.3_eV_of_the_valence_band_top_percent": {"Co 3d": 80, "Cl 3p": 14, "C 2p": 3, "O 2p": 1, "N 2p": 1, "the rest": 1}, "shares_within_0.3_eV_of_the_conduction_band_bottom_percent": {"Co 3d": 63, "C 2p": 21, "N 2p": 6, "Cl 3p": 3, "O 2p": 1, "P 3p": 1, "the rest": 5}, "shares_of_the_highest_filled_state_percent": {"Co 3d": 77, "Cl 3p": 15, "C 2p": 4, "O 2p": 1, "N 2p": 1, "the rest": 1}, "shares_of_the_lowest_empty_state_percent": {"Co 3d": 56, "C 2p": 27, "N 2p": 8, "Cl 3p": 3, "O 2p": 1, "P 3p": 1, "the rest": 4}, "other_spins_edge_below_the_valence_band_top_eV": 0.49, "other_spins_edge_above_the_conduction_band_bottom_eV": 0.35, "top_and_bottom_have_opposite_spins": false}, "structure": {"cell": {"a": 7.634, "b": 8.444, "c": 10.607, "alpha": 103.53, "beta": 110.77, "gamma": 102.3}, "sites": [["N", "1a", 0, 0, 0], ["N", "1a", 0.0084, 0.5778, 0.6308], ["N", "1a", 0.3229, 0.5823, 0.7736], ["N", "1a", 0.6337, 0.4152, 0.5289], ["N", "1a", 0.6891, 0.5704, 0.513], ["H", "1a", 0.0113, 0.0767, 0.8268], ["H", "1a", -0.0384, 0.6582, 0.2094], ["H", "1a", 0.0723, 0.1351, 0.2137], ["H", "1a", 0.1043, 0.2664, 0.1092], ["H", "1a", 0.217, 1.019, 0.9236], ["H", "1a", 0.2252, 0.9969, 0.5746], ["H", "1a", 0.2744, 0.1561, 0.166], ["H", "1a", 0.2458, 0.9269, 0.3626], ["H", "1a", 0.2144, 0.4929, 0.3968], ["H", "1a", 0.358, 0.2488, 0.4852], ["H", "1a", 0.4485, 0.8629, 0.7136], ["H", "1a", 0.4741, 0.6421, 0.813], ["H", "1a", 0.4668, 0.2931, 0.7652], ["H", "1a", 0.4459, 0.5061, 0.1687], ["H", "1a", 0.5077, 0.8322, 0.0687], ["H", "1a", 0.517, 1.014, 0.2922], ["H", "1a", 0.5481, 0.7472, 0.4459], ["H", "1a", 0.694, 0.1488, 0.8758], ["H", "1a", 0.6739, 0.3567, 0.2786], ["H", "1a", 0.7922, 0.178, 0.1353], ["H", "1a", 0.8191, 0.9068, 0.0861], ["H", "1a", 0.8602, 0.8641, 0.477], ["H", "1a", 0.9836, 0.8567, 0.8071], ["H", "1a", 0.956, 0.4729, 0.9876], ["Co", "1a", 0.8424, 0.3052, 0.5982], ["C", "1a", 0.0563, 0.9878, 0.8818], ["C", "1a", 0.0772, 0.5919, 0.0542], ["C", "1a", 0.0813, 0.6962, 0.1787], ["C", "1a", 0.1189, 0.1473, 0.1294], ["C", "1a", 0.1637, 0.8783, 0.5895], ["C", "1a", 0.2049, 0.6556, 0.6887], ["C", "1a", 0.2313, 0.6404, 0.015], ["C", "1a", 0.2393, 0.8472, 0.2638], ["C", "1a", 0.2892, 0.8055, 0.6679], ["C", "1a", 0.3878, 0.7946, 0.0993], ["C", "1a", 0.3661, 0.4949, 0.4371], ["C", "1a", 0.3924, 0.8974, 0.2241], ["C", "1a", 0.4406, 0.4091, 0.9597], ["C", "1a", 0.4378, 0.3689, 0.4827], ["C", "1a", 0.5113, 0.3081, 0.8776], ["C", "1a", 0.5006, 0.4284, 0.1048], ["C", "1a", 0.5306, 0.6224, 0.4585], ["C", "1a", 0.6391, 0.2255, 0.9405], ["C", "1a", 0.6275, 0.3448, 0.1667], ["C", "1a", 0.6949, 0.2427, 0.0843], ["C", "1a", 0.8397, 0.8836, -0.0136], ["C", "1a", 0.8918, 0.6544, 0.559], ["C", "1a", 0.9591, 0.8038, 0.5332], ["P", "1a", 0.2465, 0.487, 0.8745], ["O", "1a", 0.0509, 0.3443, 0.7897], ["O", "1a", 0.7249, 0.761, 0.876], ["Cl", "1a", 0.6333, 0.0664, 0.5994], ["Cl", "1a", 0.943, 0.1959, 0.4257]], "relaxed_in": "r²SCAN+rVV10", "starting_structure": "a measured one from the Crystallography Open Database"}, "ground_state": {"method": "r²SCAN+rVV10", "program": "our DFT code", "energy_above_hull_meV_per_atom": 217, "magnetic_order": "ferromagnetic", "kind_of_order_is_decided_in_this_method": false}, "notes_on_the_results": {"notes": ["What a shell has below the lowest energy that is counted, as in the 2s bands of N, O and F, is left out, so its count can be short. That limit may run through a band here, so the marks and centres of N 2p, H 1s, C 2p and P 3p may depend on it.", "The remaining notes are on the crystal's structure and ground state.", "Its volume ends 5% smaller than in the measured structure from which it began. The calculation leaves out thermal and zero-point expansion.", "The magnetic order is undecided, since the lowest states are too close to rank with confidence. The spins lie 7.6 Å or more apart and hardly couple, so they would be paramagnetic at all but the lowest temperatures."]}, "run_times": {"this_property": ["Our DFT code, r²SCAN+rVV10 single point with density of states (58 atoms, 48 k-points, 378-point k-mesh for the density of states, spin-polarised): 17 min on 16 vCPUs (AMD EPYC)."]}}